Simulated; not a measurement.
{"formula": "Ba2MgIn3Al4", "space_group": "P-4m2", "property": "electric field gradients and quadrupole couplings", "method": {"name": "r²SCAN", "program": "dft", "known_error": "In our tests on 74 crystals, 83 quadrupole couplings of various elements lay typically 10% from the measured ones, and within 25% four times in five, though small ones can be far off."}, "notes": ["The gradients are for atoms at rest. Vzz is the tensor's principal value of largest size. A coupling is the size of eQVzz/h, for the isotope's tabulated quadrupole moment Q (Stone, IAEA, INDC(NDS)-0833, 2021). A site's number counts its element's sites in the structure's order.", "Spin–orbit coupling is left out, which can move the gradients at and beside In. In our tests it moved some heavy elements' by next to nothing, and Bi's in Bi₂Se₃ by over half."], "caution": "Some of these results are doubtful; see the notes after them.", "values": {"sites": {"Ba": {"Vzz_1e21_V_per_m2": 3.93, "asymmetry": 0.76, "isotope": "137Ba", "quadrupole_coupling_size_MHz": 22.4, "highest_NQR_line_MHz": 12.2}, "Mg": {"Vzz_1e21_V_per_m2": -1.41, "asymmetry": 0.0, "isotope": "25Mg", "quadrupole_coupling_size_MHz": 6.79, "highest_NQR_line_MHz": 2.04}, "In1": {"Vzz_1e21_V_per_m2": -4.72, "asymmetry": 0.0, "isotope": "115In", "quadrupole_coupling_size_MHz": 88.2, "highest_NQR_line_MHz": 14.7}, "In2": {"Vzz_1e21_V_per_m2": -2.34, "asymmetry": 0.11, "isotope": "115In", "quadrupole_coupling_size_MHz": 43.6, "highest_NQR_line_MHz": 7.26}, "Al1": {"Vzz_1e21_V_per_m2": -1.86, "asymmetry": 0.0, "Vzz_axis": "along c", "isotope": "27Al", "quadrupole_coupling_size_MHz": 6.6, "highest_NQR_line_MHz": 1.98}, "Al2": {"Vzz_1e21_V_per_m2": -2.1, "asymmetry": 0.0, "Vzz_axis": "along c", "isotope": "27Al", "quadrupole_coupling_size_MHz": 7.46, "highest_NQR_line_MHz": 2.24}, "Al3": {"Vzz_1e21_V_per_m2": -0.8, "asymmetry": 0.97, "isotope": "27Al", "quadrupole_coupling_size_MHz": 2.85, "highest_NQR_line_MHz": 0.756}}}, "structure": {"cell": {"a": 4.732, "c": 11.861}, "sites": [["Ba", "2g", 0, 0.5, 0.2553], ["Mg", "1a", 0, 0, 0], ["In", "1b", 0.5, 0.5, 0], ["In", "2g", 0, 0.5, 0.6315], ["Al", "1c", 0.5, 0.5, 0.5], ["Al", "1d", 0, 0, 0.5], ["Al", "2g", 0, 0.5, 0.8643]], "relaxed_in": "r²SCAN", "starting_structure": "a calculated one from the Alexandria database"}, "ground_state": {"method": "r²SCAN", "program": "dft", "energy_above_hull_meV_per_atom": 46, "magnetic_order": "none"}, "notes_on_the_results": {"notes": ["By Löwdin's projections, Al1's p orbital along the axis of Vzz holds 0.74 electrons, and the two across it 0.62 each on average; Al2's p orbital along the axis of Vzz holds 0.75 electrons, and the two across it 0.61 each on average; Al3's p orbital along the axis of Vzz holds 0.97 electrons, and the two across it 0.75 each on average. These counts move charge from anions to cations, so they compare only between sites with like neighbours, and to about 0.03 electron. In our tests such counts followed large changes of a gradient, but not always those of about 10%.", "At Ba, Mg, In1 and In2, a coarser mesh of k-points may change the gradient by up to a quarter, or by 0.04 × 10²¹ V/m² where it is small.", "Where the asymmetry is near 1, Vzz's sign and axis say little."]}, "run_times": {"this_property": ["r²SCAN single point with electric field gradients, 2 runs (10 atoms): 10 s (726 k-points) and 15 s (1,440 k-points) on 16 vCPUs (AMD EPYC).", "r²SCAN single point (10 atoms, 384 k-points): 37 s on 4 vCPUs (AMD EPYC).", "Together these used 9.1 vCPU-minutes."]}}